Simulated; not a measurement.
{"formula": "Ti3Sn7O20", "space_group": "Cmmm", "property": "doping limits", "method": {"name": "r²SCAN supercells of the charged native defects, at one k-point, corrected for their size, and set against HSE06's band edges", "program": "VASP 6.6.1, with our DFT code for the band edges and the permittivity, and pydefect 0.10.1 for the correction", "known_error": "Where two crystals' limits differed by 0.75 eV or more, the one with the lower value had reached the higher measured carrier density in 26 of 26 p-type pairs, mostly against three oxides, and 36 of 47 n-type ones, and in wide gaps the limits can be too hopeful by 0.7 eV or more."}, "notes": ["The limits are from vacancies of Ti, Sn and O; interstitial Ti, Sn and O; the antisites O on Ti, O on Sn, Ti on O, Sn on O and Sn on Ti. Of the sites of Sn and O, only three each were calculated. Net charges are in brackets, with any spin. With its electrons paired, each is taken at its usual charges, or, if it has none, at growing charges of both signs, up to one that is too great for it, and beyond 4 only as far as its ions' full charges lead. Unpaired electrons are tried where one of those states has a level for them. A listed state needn't be the defect's stable one anywhere in the gap, and at a high charge may include carriers that the host traps beside it. The supercell has 120 atoms, and its images lie 9.4 Å apart. There, at one mean-value k-point, away from Γ, VASP relaxed 132 defect structures with PBEsol, and then, with r²SCAN, each defect's best at each charge that it held. A relaxation stops, often at its first step in the second functional, once it is predicted to gain under 4 meV more in the first or 8 meV in the second, and that gain is counted. One that runs out of steps may have up to 50 meV left. The size correction (after Kumagai and Oba) uses a static permittivity of 20 to 23 by axis.", "A limit is the Fermi level at which the first of these native defects costs nothing, and says nothing of whether a dopant dissolves or is shallow.", "The remaining notes are on the crystal's structure and ground state.", "The gap in r²SCAN is typically 20 to 30% too narrow, by our tests."], "caution": "Some of these results are doubtful; see the notes after them.", "values": {"host_band_gap_eV": 3.7, "p_type_limit_above_valence_band_eV": 0.95, "n_type_limit_below_conduction_band_eV": -0.34, "growth_for_these_limits": "the best for each doping", "are_only_lower_bounds": true}, "structure": {"cell": {"a": 6.657, "b": 6.662, "c": 15.678}, "sites": [["Ti", "2a", 0, 0, 0], ["Ti", "4l", 0, 0.5, 0.2995], ["Sn", "2c", 0.5, 0, 0.5], ["Sn", "4k", 0, 0, 0.1993], ["Sn", "4k", 0, 0, 0.3975], ["Sn", "4l", 0, 0.5, 0.0995], ["O", "4h", 0.1942, 0, 0.5], ["O", "4i", 0, 0.2972, 0], ["O", "8n", 0, 0.3088, 0.2032], ["O", "8n", 0, 0.3092, 0.3955], ["O", "8o", 0.1912, 0, 0.0959], ["O", "8o", 0.2029, 0, 0.2987]], "relaxed_in": "r²SCAN", "starting_structure": "a calculated one from the Materials Project"}, "ground_state": {"method": "r²SCAN", "program": "our DFT code", "energy_above_hull_meV_per_atom": 30, "magnetic_order": "none"}, "notes_on_the_results": {"notes": ["Aligned by the mean electrostatic potential, HSE06's valence-band top lies 0.82 eV below r²SCAN's, and its conduction-band bottom 0.52 eV above r²SCAN's, whose gap is 2.37 eV with the supercell's settings. These values leave out spin–orbit coupling, which hardly changes the ground state's gap. HSE06 can make a gap this wide too narrow, and both limits too hopeful. In our tests the limits were up to 0.7 eV too hopeful in main-group oxides and nitrides, and the gaps fell shortest in salts, while those of titanates and a tantalate were about right. The chemical potentials are bounded by the crystal's competing phases, calculated in our DFT code with r²SCAN at 0 K, and by O₂ at 1000 K and 1 bar, with free energies from CODATA and the NIST-JANAF tables. Any lower form of its own formula is ignored. These energies put the crystal 30 meV per atom above its competing phases of other formulas, which is within the functional's error, so it is taken as level with them, which narrows the chemical potentials' range or fixes them.", "p-type limit: 0.95 eV, counted from the valence-band top into the gap. With the Fermi level there, interstitial Ti (4+) costs nothing. This is with chemical potentials, counted from the elements at 0 K, of −7.78 eV for Ti, −3.41 eV for Sn and −1.10 eV for O, in equilibrium with O₂ gas at 1000 K and 1 bar, solid SnO₂ from the Materials Project and solid TiO₂ from the Materials Project.", "In that growth, with the Fermi level at the valence-band top, the formation energies, in the order in which the donors would pin it, are −3.78 eV for interstitial Ti (4+), −1.46 eV for the O vacancy (2+), −2.84 eV for interstitial Sn (4+), −3.39 eV for Ti on O (6+), −1.01 eV for interstitial Ti (3+, spin 1/2), −1.59 eV for Ti on O (5+, spin 1/2), −1.83 eV for Sn on O (6+), −1.33 eV for Sn on O (5+, spin 1/2), −0.68 eV for Sn on O (4+), 0.19 eV for Ti on O (4+), 1.65 eV for Sn on O (3+, spin 1/2), 2.31 eV for Ti on O (3+, spin 1/2), 0.96 eV for the O vacancy (+, spin 1/2), 3.62 eV for interstitial Sn (2+), 4.06 eV for Sn on O (2+), 4.64 eV for Ti on O (2+), 7.47 eV for Ti on O (+, spin 1/2) and 8.97 eV for O on Ti (+, spin 1/2). Interstitial Ti (4+) has 6 O at 1.89 to 2.11 Å.", "n-type limit: −0.34 eV, counted from the conduction-band bottom into the gap, and so inside the band. Only with the Fermi level there would the Sn vacancy (4−) cost nothing. In a gap this wide, the error in that edge leaves it open whether n-type doping is hindered. This is with chemical potentials, counted from the elements at 0 K, of −4.37 eV for Ti, 0.00 eV for Sn and −2.80 eV for O, in equilibrium with elemental Sn, solid SnO₂ from the Materials Project and solid TiO₂ from the Materials Project.", "In that growth, with the Fermi level at the conduction-band bottom, the formation energies, in the order in which the acceptors would pin it, are 1.38 eV for the Sn vacancy (4−), 3.96 eV for the Ti vacancy (4−), 5.59 eV for O on Sn (4−), 2.80 eV for interstitial O (2−), 8.58 eV for O on Sn (6−), 7.67 eV for O on Sn (5−, spin 1/2), 4.74 eV for the Sn vacancy (3−, spin 1/2), 5.82 eV for the Ti vacancy (3−, spin 1/2), 8.61 eV for O on Ti (4−), 7.24 eV for O on Sn (3−, spin 1/2), 9.55 eV for O on Ti (3−, spin 1/2), 4.42 eV for interstitial O (−, spin 1/2), 8.90 eV for O on Sn (2−), 10.66 eV for O on Ti (2−), 10.95 eV for O on Sn (−, spin 1/2) and 12.48 eV for O on Ti (−, spin 1/2). Where a defect costs more at a greater charge, by these energies it never takes that charge with the Fermi level in the gap. Around the Sn vacancy (4−), its 6 nearest O (at first 2.06 Å away) move about 0.15 Å outwards.", "O on Ti (2+), O on Sn (2+) and O on Sn (+) are left out, since each doesn't hold that charge here, and takes electrons from the valence band or from distant atoms. Interstitial Sn (3+), O on Ti (6−), O on Ti (5−), Ti on O (2−), Ti on O (−), Sn on O (2−), Sn on O (−), Sn on Ti (2−) and Sn on Ti (−) are left out, since each doesn't hold that charge here, and gives electrons to the conduction band or to distant atoms. Whether a defect holds a charge was tested only in PBEsol or r²SCAN, so a state that is left out might be held with the Fermi level between r²SCAN's band edge and HSE06's. The n-type limit lies beyond r²SCAN's own band edge, so such a state could pin the Fermi level sooner. Ti on Sn wasn't calculated, being neutral at the ions' usual charges. But such an added ion may take another charge, so a limit may be too hopeful. A hole or an electron in a wide orbital that is made of a band's own states is taken to move with that band's edge from r²SCAN to HSE06. The formation energies above include that change, which is 0.82 eV for the Sn vacancy (3−, spin 1/2).", "A self-trapped electron in the perfect crystal, which isn't counted here, costs nothing with the Fermi level 0.29 eV below the conduction-band bottom, so by this method it pins the Fermi level there first."]}, "run_times": {"this_property": ["Our DFT code, r²SCAN single point (30 atoms, 32 k-points): 15 s on 4 vCPUs (Intel Xeon 6975P-C).", "Our DFT code, HSE06 single point with band energies (30 atoms, 36 k-points, bands at 2 k-points): 78 s on 16 vCPUs (AMD EPYC 9R45).", "Our DFT code, r²SCAN single point with band energies (30 atoms, 50 k-points, bands at 4 k-points): 11 s on 4 vCPUs (AMD EPYC 9R45).", "Our DFT code, r²SCAN DFPT Γ-point phonons, permittivity and Born charges with their ground state (30 atoms, 50 k-points, further k-points of its own for the field's response): 5.3 min on 4 vCPUs (AMD EPYC 9R45).", "pydefect, finite-size charge corrections, 166 runs: 2 to 6 s each on 4 vCPUs (Intel Xeon), summing to 8.2 min.", "Its runs, timed or not, include those on the perfect crystal, and any on an element, but not those behind its hull of competing phases."]}}